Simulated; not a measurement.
{"material": "rutile TiO₂ with 2 Si for Ti in 8 formula units, with its cations in a quasi-random order, stress-free", "wanted": "its permittivity, soft modes and gap, as a capacitor's dielectric", "series": ["rutile TiO₂ with 2 M for Ti in 8 formula units, with its cations in a quasi-random order, stress-free: M changes", "rutile TiO₂ with n times 1 Si for Ti, with its cations in a quasi-random order, stress-free: the share changes"], "method": "Plane-wave PAW DFT in VASP 6.6.1 (a patched build, r10), at 0 K and without spin, in a neutral periodic cell, Ti₆Si₂O₁₆. It has a cutoff of 600 eV, mostly the GW potentials, a correction for Pulay stress, and 16 k-points, moved a quarter of a step off Γ. Its cations' order is the one in that cell whose pair correlations are nearest to a random alloy's. The learned potential PET-MAD searched for distortions from 34 shaken starts, and PBEsol relaxed its lowest minimum. As the cell repeats, its added Si atoms form endless rows of sites under 4.7 Å apart. Each functional relaxed the atoms and the lattice itself, and went on downhill wherever a vibration at Γ was unstable, alone or with a strain, whose stiffness was taken from the learned potential. So only distortions with this cell's period were tried. Force constants are by central differences: along all 69 directions in PBEsol, and along the soft and polar ones (8 in r²SCAN+rVV10 and 11 in the LDA) in the others, with PBEsol's between the rest. Optical permittivities and Born charges are by perturbation theory, which VASP doesn't have for meta-GGAs. So each permittivity that is labelled r²SCAN+rVV10 has that functional's structure and forces, but PBEsol's optical part and Born charges on that structure. For fields of 1 MV/cm, the atoms are relaxed at fixed strain under the field's forces on their zero-field Born charges, with the symmetry that the field leaves. Gaps are on a finer mesh through Γ. A hybrid's is for the r²SCAN+rVV10 structure, as PBEsol's gap there plus the hybrid's change from it on a coarse mesh. The dielectric-dependent hybrid is PBE0 with its share of exact exchange set to 1 over PBEsol's mean optical permittivity there.", "definitions": "Permittivities are relative and at fixed strain, for one domain with classical ions at 0 K, and have no part from moving walls, hopping defects or carriers. a, b and c are the conventional axes of the ideal rutile structure, as this cell deforms them. Where it shears them, values along a, b and c are along the three perpendicular directions that lie nearest to them. A mean is a third of the trace. A numerical range is for every force constant being 0.1 eV/Å² stiffer or softer, and a permittivity is given as over a value where a direction that carries a dipole is too flat to resolve. The permittivity between two fields is the change in electric displacement over the change in field, each applied to the relaxed cell. An axis's soft mode is the lowest transverse vibration that gives at least a tenth of the ions' permittivity along it, or else the one that gives most. Where several give about a tenth, a slight change in the forces can change which that is. A negative frequency is an imaginary one. A polar distortion is one that allows a polarisation which the ions on their ideal sites wouldn't, and may be only a dopant's off-centring. Shifts are from the nearest ideal sites, less the anions' mean shift. Their polarisation has no part from the electrons, and includes that of the atoms that move around a dopant or vacancy, which isn't ferroelectricity. Space groups hold within 0.012 Å, and coordinations are Hoppe's effective ones. A cell's framework is the bonds of the cations on Ti's sites, up to 1.3 times each one's mean length. The cell counts as its phase while it keeps most of the ideal framework's bonds, gains few others, and keeps roughly its shape, so it may be tilted, distorted, or rebuilt around a dopant.", "known_errors": ["Against measurements, where the first method is judged by marks that were set beforehand. In these checks alone, a cell with any polar distortion counts as having a 1/ε of 0, since none of the measured crystals is ferroelectric.", "1/ε of rutile, anatase, SnO₂ and GeO₂ at room temperature, in r²SCAN+rVV10, PBEsol and the LDA: 7 values are off by a mean 27%, 31% and 21%, or with signs −23%, −31% and −19% (mark 20%). That misses.", "1/ε of rutile, titanates and BaZrO₃ under 50 K, in r²SCAN+rVV10, PBEsol and the LDA: 6 values are off by a mean 32%, 49% and 31%, or with signs −27%, −49% and −2.7% (mark 20%). That misses.", "1/ε between undoped oxides or their axes, in r²SCAN+rVV10, PBEsol and the LDA: 20 changes are off by 23%, 24% and 26% of their mean size (mark 50%); the sign is right in 20, 20 and 20 of 20 (mark 80%). That passes. Scored again afterwards, with each polar cell's own permittivity: 20 changes are off by 24%, 26% and 26% of their mean size; the sign is right in 20, 19 and 20 of 20.", "1/ε with doping or alloying, in rutile, perovskites and MgO, where Al in rutile has only a sign, in r²SCAN+rVV10, PBEsol and the LDA: 7 changes are off by 132%, 122% and 136% of their mean size (mark 50%); the sign is right in 8, 5 and 7 of 10 (mark 80%). That misses. Scored again afterwards, with each polar cell's own permittivity: 7 changes are off by 62%, 72% and 63% of their mean size; the sign is right in 8, 6 and 7 of 10.", "SrTiO₃'s permittivity between ±1 MV/cm at room temperature, from a fit that is probably extrapolated, and which of two directions in rutile a field lowers more, in r²SCAN+rVV10, PBEsol and the LDA: 1 value is off by 39%, 54% and 17%, or with signs 39%, 54% and 17% (mark 30%); the sign is right in 1, 1 and 1 of 1 (mark 100%). That misses.", "Undoped oxides' soft modes at room temperature, in r²SCAN+rVV10, PBEsol and the LDA: 11 values are off by a mean 17%, 27% and 15%, or with signs −14%, −27% and −9% (mark 15%). That misses.", "Undoped oxides' lattice constants at room temperature, in r²SCAN+rVV10, PBEsol and the LDA: 12 values are off by a mean 0.2%, 0.3% and 1.2%, or with signs −0.2%, −0.3% and −1.2% (mark 0.5%). That passes.", "Undoped oxides' optical permittivity, which for the first method is PBEsol's on its structure, in r²SCAN+rVV10, PBEsol and the LDA: 7 values are off by a mean 15%, 16% and 15%, or with signs 15%, 16% and 15% (mark 10%). That misses.", "Undoped oxides' gaps, mostly optical ones, in HSE06, the dielectric-dependent hybrid, r²SCAN+rVV10, PBEsol and the LDA: 18 values are off by a mean 8%, 6%, 29%, 42% and 40%, or with signs −2.6%, 3.0%, −29%, −42% and −40% (mark 10%); 11 changes are off by 38%, 20%, 38%, 48% and 43% of their mean size (mark 50%); the sign is right in 10, 11, 10, 9 and 10 of 11 (mark 80%). That passes.", "Undoped rutile TiO₂ is much too soft here. Its permittivity in r²SCAN+rVV10 is about 270 along a and 440 along c, against a measured 90 and 167 at room temperature, and 115 and 251 at 4 K (Samara and Peercy). So it probably turns polar too readily with strain or dopants. In PBEsol even the stress-free crystal distorts, by its vibration at (½, ½, ¼), which the real one doesn't.", "A ferroelectric cell's permittivity is that of one frozen domain. So a dopant or strain that makes it more polar can lower it here, and yet raise it at room temperature, by bringing the Curie point nearer. No such permittivity has a check against measurements.", "A finer k-mesh moved a soft mode's force constant by up to 0.1 eV/Å² in rutile, anatase and SrTiO₃, which is about 3% of a permittivity of 100, and 30% of one of 1,000. Equivalent axes can differ by as much. Four cases were repeated whole on finer meshes, which moved their gaps by under 1%.", "In the first 63 repeats in Quantum ESPRESSO, with other potentials, PBEsol's 1/ε differed by a median 3%. Soft crystals differed more: KTaO₃'s permittivity was about 330 here and 2,500 there, and BaO's 109 and 75.", "A doped cell is one arrangement, and not an average over them. So the arrangement, and the cell's shape, can decide the sign of a change, and of a trend with the share.", "The learned potential slightly favours polar forms. Of the first 135 cells that were searched again from another seed, two ended lower, by 1 and 4 meV per formula unit. "], "doubts": ["Some of these results are doubtful; see the notes after them."], "principal_static_permittivities": {"r²SCAN+rVV10": [49.3, 61.7, 110]}, "its_share_of_the_ions'_permittivity": {"r²SCAN+rVV10": [0.26, 0.26, 0.11]}, "gap_eV": {"r²SCAN+rVV10": 2.23, "HSE06": 3.5, "dielectric-dependent hybrid": 3.31}, "dielectric-dependent_hybrid's_share_of_exact_exchange": 0.153, "space_group": {"r²SCAN+rVV10": "Cm, with a polar distortion", "PBEsol": "Cm, with a polar distortion", "LDA": "Cm, with a polar distortion"}, "a_b_c_A": {"r²SCAN+rVV10": [4.519, 4.519, 2.883]}, "angles_deg": {"r²SCAN+rVV10": [90.3, 90.3, 88.6]}, "volume_per_formula_unit_A3": {"r²SCAN+rVV10": 29.42}, "polarisation_of_the_ions'_shifts_by_formal_charges_uC_per_cm2": {"r²SCAN+rVV10": 4.1}, "what_explains_them_in_r²SCAN+rVV10": {"by_element": {"Ti": {"shortest_bond_A": 1.805, "coordination": 5.8, "largest_shift_A": 0.19}, "Si": {"shortest_bond_A": 1.705, "coordination": 5.5, "largest_shift_A": 0.29}, "O": {"largest_shift_A": 0.2}}, "framework's_bonds": {"ideal": 48, "lost": 1, "new": 0}, "valence_edge": {"elements'_shares": {"O": 0.98}}, "conduction_edge": {"elements'_shares": {"Ti": 0.9, "O": 0.08}}}, "r²SCAN+rVV10_structure": {"cell_A": [[4.572, 4.572, -0.025], [4.465, -4.465, 0.0], [-4.502, -0.038, -5.753]], "fractional_positions": {"Ti": "0.3962 0.8752 0.7504; 0.8540 0.3805 0.7610; 0.2402 0.2515 0.5030; 0.6270 0.1252 0.2503; 0.0148 0.0002 0.0005; 0.7684 0.7442 0.4884", "Si": "0.1324 0.6259 0.2518; 0.4583 0.5018 0.0036", "O": "0.3850 0.2046 0.7790; 0.3850 0.5744 0.7790; 0.0553 0.7397 0.4793; 0.4274 0.7404 0.4808; 0.1312 0.3347 0.2556; 0.1312 0.9209 0.2556; 0.2026 0.5095 0.0190; 0.8720 0.0656 0.7414; 0.8720 0.6757 0.7414; 0.5503 0.2494 0.4988; 0.9422 0.2485 0.4970; 0.6073 0.4235 0.2229; 0.3005 0.9967 0.9933; 0.7006 0.9989 0.9978; 0.6073 0.7993 0.2229; 0.8386 0.5137 0.0274"}}, "notes_on_the_results": {"doubts": ["In PBEsol and the LDA a vibration that carries a dipole is so soft that the static permittivity along b (the most polarisable axis in PBEsol) is uncertain by more than 20%.", "In r²SCAN+rVV10, PBEsol and the LDA the cell is polar, so its permittivity may be a frozen ferroelectric's, and far from that at room temperature.", "In the LDA a vibration is so flat that the space group, and the directions of any tilts or polarisation, aren't settled."]}, "run_times": ["a search with the learned potential PET-MAD, 4 runs (24 atoms): 49 to 112 s each on 16 vCPUs (AMD EPYC, Intel Xeon).", "PBEsol relaxation in VASP, 9 runs (24 atoms): 54 to 384 s each on 16 vCPUs (AMD EPYC, Intel Xeon).", "PBEsol forces on displaced atoms in VASP, 10 runs (24 atoms): 438 to 817 s each on 16 vCPUs (AMD EPYC, Intel Xeon).", "r²SCAN+rVV10 relaxation in VASP, 4 runs (24 atoms): 227 to 730 s each on 16 vCPUs (AMD EPYC, Intel Xeon).", "PBEsol permittivity and Born charges by perturbation theory in VASP, 3 runs (24 atoms): 492 to 1,196 s each on 16 vCPUs (AMD EPYC, Intel Xeon).", "r²SCAN+rVV10 forces on displaced atoms in VASP, 6 runs (24 atoms): 362 to 1,001 s each on 16 vCPUs (AMD EPYC).", "r²SCAN+rVV10 relaxation under constant forces in VASP, 3 runs (24 atoms): 451 to 1,273 s each on 16 vCPUs (AMD EPYC, Intel Xeon).", "r²SCAN+rVV10 levels on a fine mesh in VASP (24 atoms): 284 s on 16 vCPUs (Intel Xeon).", "PBEsol relaxation under constant forces in VASP, 2 runs (24 atoms): 254 to 401 s each on 16 vCPUs (AMD EPYC, Intel Xeon).", "PBEsol levels on a fine mesh in VASP, 5 runs (24 atoms): 166 to 323 s each on 16 vCPUs (AMD EPYC, Intel Xeon).", "LDA relaxation in VASP, 4 runs (24 atoms): 65 to 276 s each on 16 vCPUs (AMD EPYC, Intel Xeon).", "LDA forces on displaced atoms in VASP, 3 runs (24 atoms): 387 to 725 s each on 16 vCPUs (AMD EPYC).", "LDA permittivity and Born charges by perturbation theory in VASP (24 atoms): 605 s on 16 vCPUs (AMD EPYC).", "LDA relaxation under constant forces in VASP, 2 runs (24 atoms): 418 to 438 s each on 16 vCPUs (AMD EPYC).", "LDA levels on a fine mesh in VASP (24 atoms): 169 s on 16 vCPUs (Intel Xeon).", "HSE06 single point in VASP, 4 runs (24 atoms): 367 to 774 s each on 32 vCPUs (AMD EPYC, Intel Xeon).", "dielectric-dependent hybrid single point in VASP (24 atoms): 438 s on 32 vCPUs (AMD EPYC)."]}